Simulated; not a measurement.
{"formula": "TiNb3Cr8", "space_group": "P3m1", "property": "relaxed structure and formation energy", "method": {"name": "r²SCAN", "program": "dft", "known_error": "On magnetic metals in our tests, it missed measured formation enthalpies by 0.08 eV per atom and volumes by 2% on average. Its competing phases and elements may have used any of our builds. Put on one zero, their energies agreed within 0.13 meV per atom in nine of ten, but about one magnetic run in fifty ended in another state."}, "notes": ["A learned potential took the relaxation's first steps, and DFT finished it. No distortion of lower symmetry was looked for, except any that an order of spins or orbitals brings, so the crystal may be unstable against one.", "The hull is built from a list of measured and predicted phases of these elements, in the same method. Most of those were relaxed by a learned potential and then loosely by DFT, which in a few left the potential's cell as it was.", "In our tests the cohesive energies of 22 transition metals missed by 0.4 eV per atom on average, and a compound carries its elements' errors in proportion.", "The states at the Fermi level are averaged over about 0.1 eV.", "A label such as Nb1 counts that element's sites, in the structure's order.", "The formation energy is relative to ω-Ti (lower in r²SCAN than its usual form), bcc Nb and antiferromagnetic bcc Cr.", "Our list of phases has no other structure of this formula, so none was compared.", "r²SCAN puts the magnetic metals Cr, Fe and Co too low in energy beside many of their compounds, so one that has been made can seem unstable, most of all where that element is among its competing phases. In our tests, the formation energies of CoSb, Co₂P, Zr₂Co, HfCo₂, FeGe, FeSi and Cr₃Si lay about 0.1 to 0.2 eV per atom above measured ones, but those of Pt's alloys with Cr or Fe (CrPt₃, FePt, FePt₃ and Fe₃Pt) lay about as far below."], "caution": "Some of these results are doubtful; see the notes after them.", "structure": {"cell": {"a": 4.865, "c": 8.011}, "sites": [["Ti", "1a", 0, 0, 0], ["Nb", "1a", 0, 0, 0.3773], ["Nb", "1b", "1/3", "2/3", 0.4988], ["Nb", "1b", "1/3", "2/3", 0.8809], ["Cr", "1c", "2/3", "1/3", 0.4392], ["Cr", "1c", "2/3", "1/3", 0.9386], ["Cr", "3d", 0.4974, 0.5026, 0.1879], ["Cr", "3d", 0.8366, 0.1634, 0.6904]], "relaxed_in": "r²SCAN", "before_relaxation": {"source": "a calculated one from the Alexandria database", "space_group": "P3m1", "cell": {"a": 4.896, "c": 8.03}, "sites": [["Ti", "1a", 0, 0, 0], ["Nb", "1a", 0, 0, 0.3776], ["Nb", "1b", "1/3", "2/3", 0.4989], ["Nb", "1b", "1/3", "2/3", 0.8813], ["Cr", "1c", "2/3", "1/3", 0.4398], ["Cr", "1c", "2/3", "1/3", 0.9387], ["Cr", "3d", 0.4976, 0.5024, 0.1882], ["Cr", "3d", 0.8365, 0.1635, 0.6907]]}}, "values": {"formation_energy_eV_per_atom": 0.14, "energy_above_hull_meV_per_atom": 140, "cohesive_energy_eV_per_atom": 4.18, "band_gap_eV": 0.0, "states_at_fermi_level_per_eV_per_atom": 0.63, "unenhanced_sommerfeld_coefficient_mJ_per_K2_per_mol_of_atoms": 1.49, "density_g_per_cm3": 7.51, "volume_Å3_per_atom": 13.68, "magnetic_order": "ferrimagnetic", "kind_of_order_is_decided_in_this_method": false, "net_moment_μB_per_formula_unit": 0.14, "dimensions_of_bonding": 3, "is_polar": true, "nearest_neighbours_Å": {"Cr–Cr": 2.38, "Nb–Cr": 2.82, "Ti–Cr": 2.84}, "neighbours": {"Ti": "12 Cr (3 at 2.84, 3 at 2.85 and 6 at 2.86 Å) and 4 Nb (3 at 2.97 and 1 at 3.02 Å)", "Nb1": "12 Cr (3 at 2.85, 3 at 2.86 and 6 at 2.87 Å), 3 Nb at 2.97 Å and 1 Ti at 3.02 Å", "Nb2": "12 Cr (6 at 2.85 and 6 at 2.88 Å) and 4 Nb (3 at 2.97 and 1 at 3.06 Å)", "Nb3": "12 Cr (3 at 2.82, 3 at 2.85 and 6 at 2.87 Å), 3 Ti at 2.97 Å and 1 Nb at 3.06 Å", "Cr1": "6 Cr at 2.47 Å and 6 Nb at 2.85 Å [icosahedron]", "Cr2": "6 Cr at 2.45 Å, 3 Nb at 2.85 Å and 3 Ti at 2.85 Å [icosahedron]", "Cr3": "6 Cr (2 at 2.39, 1 at 2.45 and 3 at 2.47 Å), 4 Nb (1 at 2.82, 1 at 2.85 and 2 at 2.87 Å) and 2 Ti at 2.86 Å [icosahedron]", "Cr4": "6 Cr at 2.38 to 2.48 Å, 1 Ti at 2.84 Å and 5 Nb (1 at 2.86, 2 at 2.87 and 2 at 2.88 Å) [icosahedron]"}, "lowest_mixture_of_other_formulas": [{"formula": "Cr", "share_of_atoms": 0.667}, {"formula": "Nb", "share_of_atoms": 0.25}, {"formula": "Ti", "share_of_atoms": 0.083}], "energy_above_that_mixture_meV_per_atom": 140}, "notes_on_the_results": {"notes": ["Another order lies about as low in the rougher runs, and the net moment is small, so the kind of order isn't decided.", "DFT often gives a metal weak moments that the real one lacks, so this one's may not be real."]}, "run_times": {"relaxation_and_ground_state": ["The learned potential PET-OMat, first guess at the structure, which DFT may not use (12 atoms): 9 s on 4 vCPUs (AMD EPYC).", "r²SCAN single point (12 atoms, 75 k-points, spin-polarised): 92 s on 4 vCPUs (AMD EPYC).", "r²SCAN single point, 4 runs (spin-polarised, light settings): from 1.9 min to 5.6 min (both of those: 24 atoms, 144 k-points) on 16 vCPUs (AMD EPYC), summing to 12 min.", "r²SCAN relaxation, 4 runs: from 19 s (12 atoms, 600 k-points, 5 steps) to 4.8 min (24 atoms, 300 k-points, spin-polarised, 4 steps) on 16 vCPUs (AMD EPYC), summing to 6.0 min.", "r²SCAN single point, 13 runs (12 atoms): from 14 s (243 k-points, light settings) to 52 s (243 k-points, spin-polarised, light settings) on 4 vCPUs (AMD EPYC), summing to 7.7 min.", "r²SCAN single point, 7 runs (spin-polarised): from 30 s (12 atoms, 243 k-points, light settings) to 2.6 min (24 atoms, 144 k-points, light settings) on 16 vCPUs (AMD EPYC), summing to 8.9 min.", "r²SCAN single point with band energies (12 atoms, 600 k-points, bands at 161 k-points, spin-polarised): 46 s on 16 vCPUs (AMD EPYC).", "Together these used 8.0 vCPU-hours."]}}